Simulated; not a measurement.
{"formula": "LaMg4Rh2", "space_group": "P4_2/mnm", "property": "plasma frequency and Fermi velocity", "method": {"name": "r²SCAN", "program": "The DFT code and BoltzTraP2 26.3.1", "known_error": "In our tests on 28 metals, its plasma frequencies missed the measured ones by 13% in the median and were mostly too high, most of all in the magnets Fe and FeSn, at 1.7 and 2.6 times the measured."}, "notes": ["BoltzTraP2 interpolated the bands from 1224 irreducible k-points. The sums over the Fermi surface are at 300 K, without spin–orbit coupling. The plasma frequency is Drude's, unscreened. All electrons are taken to have one mean free path λ, which isn't calculated. Correlations that make electrons heavier are left out."], "structure": {"cell": {"a": 8.523, "c": 3.95}, "sites": [["La", "2a", 0, 0, 0], ["Mg", "8i", 0.1609, 0.6026, 0], ["Rh", "4f", 0.32, 0.32, 0]], "relaxed_in": "r²SCAN", "starting_structure": "a calculated one from the Alexandria database"}, "values": {"plasma_frequency_eV": 3.78, "rms_fermi_velocity_1e5_m_per_s": 5.66, "resistivity_times_mean_free_path_1e-16_ohm_m2": 20.6, "lowest_plasma_frequency_eV": 3.59, "highest_plasma_frequency_eV": 3.87, "resistivity_times_mean_free_path_along_best_axis_1e-16_ohm_m2": 19.6, "resistivity_times_mean_free_path_along_worst_axis_1e-16_ohm_m2": 23.1}, "ground_state": {"method": "r²SCAN", "program": "dft", "energy_above_hull_meV_per_atom": 16, "magnetic_order": "none"}, "notes_on_the_results": {"notes": ["The plasma frequency is 3.87 eV in the ab plane and 3.59 along c, with a root mean square of 3.78. On their own k-mesh, these sums have 0.35 states per eV and atom at the Fermi level.", "The resistivity times λ is 19.6 × 10⁻¹⁶ Ω m² in the ab plane and 23.1 along c, with a harmonic mean of 20.6."]}, "run_times": {"this_property": ["r²SCAN single point with band energies, 10 runs (14 atoms, 160 k-points): from 10 s (bands at 40 k-points) to 30 s (bands at 612 k-points) on 16 vCPUs (AMD EPYC), summing to 3.5 min.", "BoltzTraP2, band interpolation and Boltzmann transport, 5 runs (14 atoms, 8 bands): from 3 s (40 irreducible k-points) to 13 s (1,224 irreducible k-points) on 4 vCPUs (Intel Xeon), summing to 32 s.", "Together these used 57 vCPU-minutes."]}}